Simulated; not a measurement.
{"formula": "Ga4GeSe7", "space_group": "Pc", "property": "electric field gradients and quadrupole couplings", "method": {"name": "r²SCAN+rVV10", "program": "dft", "known_error": "In our tests on 74 crystals, 83 quadrupole couplings of various elements lay typically 10% from the measured ones, and within 25% four times in five, though small ones can be far off."}, "notes": ["The gradients are for atoms at rest. Vzz is the tensor's principal value of largest size. A coupling is the size of eQVzz/h, for the isotope's tabulated quadrupole moment Q (Stone, IAEA, INDC(NDS)-0833, 2021). A site's number counts its element's sites in the structure's order.", "The remaining notes are on the crystal's structure and ground state.", "The gap in r²SCAN+rVV10 is typically 20 to 30% too narrow, by our tests."], "structure": {"cell": {"a": 7.518, "b": 6.708, "c": 13.027, "beta": 107.5}, "sites": [["Ga", "2a", 0, 0.0736, 0], ["Ga", "2a", 0.2557, 0.4226, 0.5081], ["Ga", "2a", 0.38, 0.2469, 0.2457], ["Ga", "2a", 0.5134, 0.0813, 0.0045], ["Ge", "2a", 0.8699, 0.3191, 0.2174], ["Se", "2a", 0.0972, 0.0465, 0.1953], ["Se", "2a", 0.2155, 0.2486, 0.9241], ["Se", "2a", 0.3642, 0.4154, 0.6967], ["Se", "2a", 0.4953, 0.2623, 0.4432], ["Se", "2a", 0.6185, 0.0487, 0.1997], ["Se", "2a", 0.7314, 0.2763, 0.9518], ["Se", "2a", 0.958, 0.2637, 0.4303]], "relaxed_in": "r²SCAN+rVV10", "starting_structure": "a guess, made by putting other elements into another crystal's structure, and relaxing or resizing it with learned potentials"}, "values": {"sites": {"Ga1": {"Vzz_1e21_V_per_m2": -3.48, "asymmetry": 0.49, "Vzz_axis": "towards a neighbouring Se", "isotope": "69Ga", "quadrupole_coupling_size_MHz": 14.4, "highest_NQR_line_MHz": 7.47}, "Ga2": {"Vzz_1e21_V_per_m2": -5.03, "asymmetry": 0.33, "Vzz_axis": "at 13° to its shortest bond (to Se)", "isotope": "69Ga", "quadrupole_coupling_size_MHz": 20.8, "highest_NQR_line_MHz": 10.6}, "Ga3": {"Vzz_1e21_V_per_m2": -4.57, "asymmetry": 0.52, "Vzz_axis": "towards a neighbouring Se", "isotope": "69Ga", "quadrupole_coupling_size_MHz": 18.9, "highest_NQR_line_MHz": 9.87}, "Ga4": {"Vzz_1e21_V_per_m2": -3.63, "asymmetry": 0.53, "Vzz_axis": "towards a neighbouring Se", "isotope": "69Ga", "quadrupole_coupling_size_MHz": 15.0, "highest_NQR_line_MHz": 7.85}, "Ge": {"Vzz_1e21_V_per_m2": -7.53, "asymmetry": 0.7, "isotope": "73Ge", "quadrupole_coupling_size_MHz": 35.7, "highest_NQR_line_MHz": 5.71}, "Se1": {"Vzz_1e21_V_per_m2": -12.4, "asymmetry": 0.13}, "Se2": {"Vzz_1e21_V_per_m2": -15.1, "asymmetry": 0.17}, "Se3": {"Vzz_1e21_V_per_m2": -30.4, "asymmetry": 0.51}, "Se4": {"Vzz_1e21_V_per_m2": -18.3, "asymmetry": 0.04}, "Se5": {"Vzz_1e21_V_per_m2": -11.8, "asymmetry": 0.13}, "Se6": {"Vzz_1e21_V_per_m2": -24.8, "asymmetry": 0.54}, "Se7": {"Vzz_1e21_V_per_m2": -22.5, "asymmetry": 0.24}}}, "ground_state": {"method": "r²SCAN+rVV10", "program": "dft", "energy_above_hull_meV_per_atom": 15, "magnetic_order": "none"}, "notes_on_the_results": {"notes": ["By Löwdin's projections, Ga2's p orbital along the axis of Vzz holds 0.61 electrons, and the two across it 0.56 each on average; Ga3's p orbital along the axis of Vzz holds 0.60 electrons, and the two across it 0.57 each on average; Ga4's p orbital along the axis of Vzz holds 0.59 electrons, and the two across it 0.57 each on average. These counts move charge from anions to cations, so they compare only between sites with like neighbours, and to about 0.03 electron. In our tests an imbalance of under 0.2 electron followed the gradient poorly."]}, "run_times": {"this_property": ["r²SCAN+rVV10 single point with electric field gradients (24 atoms, 72 k-points): 44 s on 16 vCPUs (AMD EPYC).", "r²SCAN+rVV10 single point (24 atoms, 72 k-points): 57 s on 16 vCPUs (AMD EPYC).", "Together these used 27 vCPU-minutes."]}}